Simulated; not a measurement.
{"material": "amorphous Al₀.₆Hf₀.₄O₁.₇ on Si", "family": "amorphous insulators on silicon, germanium and other cubic channels", "design": {"channel": "Si", "host": "Al", "guest": "Hf", "share": 0.4, "nitrogen": 0}, "what": "one periodic stack of amorphous Al₀.₆Hf₀.₄O₁.₇ and Si(001), with two interfaces", "formula": "Al28Hf19O96Si88", "method": "A stack is periodic, with two abrupt interfaces on Si(001), and has no native oxide, interlayer, hydrogen or fixed charge. The insulator has just enough extra anions to take the electrons of the faces' cut bonds. The insulator was melted and quenched between the faces by the learned potential PET-MAD, with every mass set to 25 u, under restraints that keep the channel whole, its back bonds free of anions, the anions apart and the film unpolarised. Then r²SCAN relaxed it for up to about eight steps at one k-point, with the channel's inner planes held, and lined up the two sides by the potentials at their atoms. The insulator's edges are medians over 6 cells of the glass alone, which PET-MAD quenched and r²SCAN relaxed. They are from PBE0 with 1/ε∞ of exact exchange, in one snapshot of PET-MAD's zero-point and 300 K vibrations. The channel's edges are HSE06's at r²SCAN's lattice, with the valence edge raised as spin–orbit coupling raises r²SCAN's. The code is our DFT code, but for the channel's lattice and spin–orbit shift and the glass's ε∞, which are VASP's.", "check_against_measurements": {"summary": "This method failed its check, against internal photoemission from one group on 12 channels and photoemission from seven groups on silicon. Between channels, a change in the insulator's conduction edge over the channel's valence edge was 0.68 eV off (root mean square), where 0.5 was allowed and predicting no change gives 0.70. A change of insulator was 0.69 eV off for electrons, against 0.64, and 0.87 for holes, against 0.92. Without silica, both were about twice as far off as predicting no change. Against internal photoemission, the conduction edges of insulators other than silica lay 0.5 eV too low on silicon, on average, and 0.5 eV too high on germanium. Barriers for holes were 0.7 eV too high on average, and Al₂O₃'s and HfO₂'s on silicon 0.9 to 2.3 eV too high. Nine of the alloy channels weren't compared, SiGe among them. The channel's gap, which the barrier for electrons subtracts, is unchecked, as are the density, the permittivity and the bonds.", "properties": {}}, "caveats": ["The potential feels no long-range field, and it sets where the ions near the interface end up, and so the interface's dipole. Melting eight pairs again in r²SCAN moved their mean barriers by up to 0.7 eV, and the standard errors leave that out.", "A stack has a gap if r²SCAN gives it over 0.3 eV at its one k-point. The others are averaged in, and the mean is unsound if they are the majority.", "By our own rule, a cell is partly crystallised if its cations' strongest Bragg peak is over half a perfect crystal's. Glassy ones have 0.15 to 0.4 of it, and some lie between.", "The hybrid's gaps of these glasses can miss those of real films by about 2 eV either way. Silica's is 9.9 eV against a measured 8.9 (Afanas'ev and Stesmans, 2000)."], "why_null": "On silicon, melts by this potential put the conduction edges of Al₂O₃, AlN and ZrO₂ 0.9 to 1.7 eV below those from internal photoemission, so such melts' barriers are left null where the cations are mostly Al or mostly Zr.", "against_photoemission": "This very pair wasn't compared. In the check's Al₂Hf₂O₇ on Si, the insulator's conduction edge over the channel's valence edge is 0.76 eV below one group's measured value, and the barrier for holes is 1.77 eV above one group's measured value. This design may miss by another amount.", "this_stack": {"electron_barrier_ev": null, "hole_barrier_ev": null, "r2scan_gap_at_one_k_point_ev": 0.745}, "mean_of_all_stacks": {"electron_barrier_ev": null, "hole_barrier_ev": null, "percent_with_a_gap": 100.0}, "partly_crystallised": false, "strongest_bragg_peak_of_the_cations": 0.247, "mean_atom_of_the_channel_faces": {"bonds_to_insulator_anions": 1.938, "bonds_to_insulator_cations": 0.0, "bonds_along_the_face": 0.0, "share_with_under_four_bonds": 0.062}, "largest_force_left_ev_angstrom": 0.1, "quench_ps": 13.8, "structure_from_learned_potential": {"lattice_angstrom": [[10.88, 0.0, 0.0], [0.0, 10.88, 0.0], [0.0, 0.0, 31.073]], "sites_fractional": [["Si", 0.028, 0.0226, 0.4234], ["Si", 0.2049, 0.2421, 0.4458], ["Si", 0.0154, 0.5143, 0.4385], ["Si", 0.2363, 0.7122, 0.4397], ["Si", 0.5082, 0.0233, 0.4343], ["Si", 0.7318, 0.2145, 0.4442], ["Si", 0.5245, 0.5291, 0.4373], ["Si", 0.7302, 0.7458, 0.4387], ["Si", 0.1178, 0.3747, 0.3935], ["Si", 0.3648, 0.143, 0.3987], ["Si", 0.1364, 0.8627, 0.3948], ["Si", 0.3778, 0.6213, 0.392], ["Si", 0.6322, 0.3723, 0.3999], ["Si", 0.8654, 0.1237, 0.3924], ["Si", 0.6171, 0.8765, 0.3927], ["Si", 0.8709, 0.6273, 0.3972], ["Si", 0.9968, 0.2494, 0.3497], ["Si", 0.2537, 0.0054, 0.3524], ["Si", 0.9976, 0.7486, 0.3515], ["Si", 0.2491, 0.4953, 0.35], ["Si", 0.4994, 0.2556, 0.353], ["Si", 0.7465, 0.9948, 0.3491], ["Si", 0.4972, 0.7506, 0.3489], ["Si", 0.7511, 0.4981, 0.3525], ["Si", 0.125, 0.125, 0.3064], ["Si", 0.375, 0.375, 0.3064], ["Si", 0.125, 0.625, 0.3064], ["Si", 0.375, 0.875, 0.3064], ["Si", 0.625, 0.125, 0.3064], ["Si", 0.875, 0.375, 0.3064], ["Si", 0.625, 0.625, 0.3064], ["Si", 0.875, 0.875, 0.3064], ["Si", 0.0, 0.0, 0.2626], ["Si", 0.25, 0.25, 0.2626], ["Si", 0.0, 0.5, 0.2626], ["Si", 0.25, 0.75, 0.2626], ["Si", 0.5, 0.0, 0.2626], ["Si", 0.75, 0.25, 0.2626], ["Si", 0.5, 0.5, 0.2626], ["Si", 0.75, 0.75, 0.2626], ["Si", 0.125, 0.375, 0.2188], ["Si", 0.375, 0.125, 0.2188], ["Si", 0.125, 0.875, 0.2188], ["Si", 0.375, 0.625, 0.2188], ["Si", 0.625, 0.375, 0.2188], ["Si", 0.875, 0.125, 0.2188], ["Si", 0.625, 0.875, 0.2188], ["Si", 0.875, 0.625, 0.2188], ["Si", 0.0, 0.25, 0.1751], ["Si", 0.25, 0.0, 0.1751], ["Si", 0.0, 0.75, 0.1751], ["Si", 0.25, 0.5, 0.1751], ["Si", 0.5, 0.25, 0.1751], ["Si", 0.75, 0.0, 0.1751], ["Si", 0.5, 0.75, 0.1751], ["Si", 0.75, 0.5, 0.1751], ["Si", 0.125, 0.125, 0.1313], ["Si", 0.375, 0.375, 0.1313], ["Si", 0.125, 0.625, 0.1313], ["Si", 0.375, 0.875, 0.1313], ["Si", 0.625, 0.125, 0.1313], ["Si", 0.875, 0.375, 0.1313], ["Si", 0.625, 0.625, 0.1313], ["Si", 0.875, 0.875, 0.1313], ["Si", 0.0035, 0.9993, 0.0872], ["Si", 0.2516, 0.2526, 0.0857], ["Si", 0.0041, 0.4925, 0.0882], ["Si", 0.2552, 0.7505, 0.087], ["Si", 0.5056, 0.9929, 0.0876], ["Si", 0.7556, 0.2428, 0.0868], ["Si", 0.4957, 0.5002, 0.0862], ["Si", 0.753, 0.7449, 0.0891], ["Si", 0.1229, 0.3783, 0.0391], ["Si", 0.3809, 0.1182, 0.046], ["Si", 0.1383, 0.8817, 0.0438], ["Si", 0.3718, 0.6285, 0.0392], ["Si", 0.6273, 0.3699, 0.0468], ["Si", 0.8786, 0.1159, 0.0402], ["Si", 0.6314, 0.8652, 0.0436], ["Si", 0.8775, 0.6153, 0.0472], ["Si", 0.0142, 0.2324, 0.9959], ["Si", 0.2358, 0.0344, 0.9976], ["Si", 0.0096, 0.7437, 0.01], ["Si", 0.2104, 0.5416, 0.9962], ["Si", 0.5073, 0.241, 0.0039], ["Si", 0.7968, 0.9395, 0.0024], ["Si", 0.5264, 0.7289, 0.9969], ["Si", 0.729, 0.514, 0.0042], ["Hf", 0.1194, 0.8842, 0.8602], ["O", 0.4195, 0.4601, 0.7437], ["O", 0.2614, 0.5028, 0.9448], ["O", 0.852, 0.2943, 0.6605], ["O", 0.9975, 0.5188, 0.6453], ["Hf", 0.1131, 0.6471, 0.6576], ["O", 0.0049, 0.9223, 0.9062], ["O", 0.4279, 0.4286, 0.8304], ["Al", 0.7902, 0.1431, 0.6369], ["O", 0.1071, 0.7782, 0.799], ["Al", 0.4379, 0.6566, 0.6154], ["O", 0.7566, 0.9079, 0.8671], ["Al", 0.2337, 0.5933, 0.8964], ["O", 0.4277, 0.1079, 0.8354], ["O", 0.6653, 0.5234, 0.7917], ["O", 0.184, 0.0657, 0.8543], ["O", 0.41, 0.1669, 0.7371], ["O", 0.9049, 0.838, 0.9888], ["O", 0.8681, 0.9921, 0.5355], ["O", 0.9031, 0.389, 0.5694], ["Al", 0.8891, 0.7778, 0.6895], ["Hf", 0.3332, 0.0791, 0.784], ["Al", 0.2961, 0.5531, 0.723], ["Al", 0.3715, 0.3728, 0.9357], ["O", 0.1492, 0.5378, 0.5514], ["O", 0.9546, 0.4774, 0.803], ["O", 0.9632, 0.2799, 0.9503], ["O", 0.4377, 0.9609, 0.4738], ["O", 0.4025, 0.6101, 0.5622], ["O", 0.4869, 0.5157, 0.6439], ["O", 0.1249, 0.6945, 0.8749], ["O", 0.5848, 0.1812, 0.9637], ["O", 0.5964, 0.2586, 0.671], ["O", 0.8209, 0.8327, 0.741], ["O", 0.1511, 0.0096, 0.6001], ["Hf", 0.9729, 0.8947, 0.5862], ["O", 0.3144, 0.8837, 0.8748], ["O", 0.1771, 0.477, 0.8606], ["Al", 0.3277, 0.4047, 0.7897], ["O", 0.2031, 0.3068, 0.492], ["Hf", 0.3133, 0.9299, 0.6155], ["O", 0.5738, 0.9622, 0.7048], ["O", 0.9917, 0.7791, 0.6367], ["O", 0.1568, 0.0326, 0.7713], ["O", 0.6672, 0.4862, 0.7005], ["O", 0.0195, 0.1877, 0.5439], ["Al", 0.6849, 0.6526, 0.8282], ["O", 0.7883, 0.3699, 0.8774], ["O", 0.0821, 0.8019, 0.5516], ["O", 0.8551, 0.2135, 0.8154], ["O", 0.6299, 0.6354, 0.4547], ["Hf", 0.4433, 0.8279, 0.712], ["O", 0.7982, 0.1128, 0.7008], ["O", 0.972, 0.1748, 0.7512], ["O", 0.5581, 0.2894, 0.5853], ["O", 0.733, 0.0247, 0.7731], ["O", 0.9473, 0.0923, 0.6252], ["Hf", 0.4598, 0.1178, 0.6786], ["O", 0.7456, 0.9607, 0.9527], ["O", 0.1212, 0.6188, 0.4471], ["O", 0.7305, 0.4499, 0.6201], ["O", 0.7427, 0.3098, 0.7521], ["Al", 0.735, 0.8889, 0.5277], ["O", 0.6768, 0.4746, 0.5334], ["O", 0.3617, 0.8659, 0.5579], ["O", 0.0553, 0.9439, 0.7013], ["Hf", 0.3449, 0.0726, 0.8912], ["O", 0.1135, 0.1175, 0.4494], ["Hf", 0.2332, 0.6956, 0.5467], ["Al", 0.4812, 0.9061, 0.5233], ["Al", 0.6489, 0.0769, 0.9282], ["O", 0.7904, 0.8272, 0.5794], ["O", 0.1362, 0.2191, 0.6788], ["Al", 0.8522, 0.9669, 0.9058], ["O", 0.4722, 0.8018, 0.6448], ["O", 0.5239, 0.9998, 0.9034], ["O", 0.4603, 0.5067, 0.483], ["Al", 0.7189, 0.3638, 0.5695], ["Hf", 0.0427, 0.1417, 0.8105], ["O", 0.3465, 0.8982, 0.7633], ["Hf", 0.8017, 0.3917, 0.8101], ["Hf", 0.0863, 0.5952, 0.8157], ["O", 0.1239, 0.1315, 0.9888], ["O", 0.3939, 0.3265, 0.9867], ["O", 0.8346, 0.703, 0.8214], ["O", 0.4356, 0.0674, 0.6104], ["Hf", 0.6744, 0.8356, 0.6284], ["O", 0.1056, 0.6484, 0.9822], ["O", 0.7649, 0.4581, 0.9579], ["O", 0.5267, 0.6823, 0.7324], ["Al", 0.5725, 0.5331, 0.7436], ["Al", 0.4856, 0.52, 0.869], ["O", 0.8004, 0.2272, 0.4897], ["O", 0.7868, 0.8246, 0.4776], ["Hf", 0.0041, 0.1114, 0.6917], ["Al", 0.7222, 0.3341, 0.6958], ["Al", 0.6821, 0.449, 0.9116], ["O", 0.2606, 0.7183, 0.6184], ["O", 0.2246, 0.4867, 0.6776], ["Al", 0.7365, 0.9616, 0.7174], ["O", 0.2177, 0.5285, 0.7749], ["O", 0.0355, 0.2574, 0.866], ["Al", 0.0824, 0.1576, 0.5949], ["Al", 0.1877, 0.314, 0.862], ["O", 0.331, 0.9722, 0.6805], ["O", 0.2968, 0.2669, 0.9011], ["O", 0.6198, 0.1155, 0.4503], ["Hf", 0.8172, 0.8826, 0.808], ["O", 0.5926, 0.7879, 0.5232], ["O", 0.9819, 0.4466, 0.4828], ["O", 0.6049, 0.6669, 0.6016], ["O", 0.2887, 0.7401, 0.4867], ["Al", 0.8978, 0.2579, 0.8995], ["O", 0.9731, 0.9733, 0.8228], ["O", 0.4988, 0.773, 0.9483], ["O", 0.7525, 0.6941, 0.6651], ["O", 0.3845, 0.6387, 0.8835], ["O", 0.7992, 0.1276, 0.9049], ["O", 0.3688, 0.2784, 0.6528], ["O", 0.2972, 0.0138, 0.9513], ["Al", 0.8647, 0.1519, 0.5341], ["Al", 0.2162, 0.3349, 0.6521], ["O", 0.515, 0.4198, 0.9142], ["Hf", 0.1593, 0.8526, 0.7418], ["O", 0.6619, 0.0433, 0.627], ["Al", 0.6565, 0.5694, 0.6477], ["Al", 0.8082, 0.1631, 0.7611], ["O", 0.274, 0.7135, 0.7105], ["Al", 0.5839, 0.1206, 0.5834], ["O", 0.6273, 0.619, 0.9922], ["O", 0.5717, 0.7649, 0.8334], ["Hf", 0.0713, 0.3819, 0.535], ["Hf", 0.56, 0.6032, 0.5271], ["Al", 0.893, 0.4202, 0.6244], ["O", 0.0345, 0.7096, 0.7132], ["O", 0.8072, 0.9084, 0.6667], ["O", 0.6426, 0.5683, 0.875], ["O", 0.6022, 0.007, 0.5423], ["O", 0.2281, 0.2744, 0.8061], ["O", 0.7608, 0.1981, 0.5777], ["Al", 0.5013, 0.3539, 0.634], ["O", 0.1475, 0.306, 0.6004], ["Hf", 0.4837, 0.8171, 0.8862]]}, "structure_after_r2scan": {"lattice_angstrom": [[10.88, 0.0, 0.0], [0.0, 10.88, 0.0], [0.0, 0.0, 31.073]], "sites_fractional": [["Si", 0.0319, 0.0274, 0.4225], ["Si", 0.205, 0.2482, 0.4446], ["Si", 0.0139, 0.5195, 0.4369], ["Si", 0.2362, 0.7147, 0.4383], ["Si", 0.5087, 0.0275, 0.4336], ["Si", 0.7319, 0.2179, 0.443], ["Si", 0.5258, 0.5318, 0.4362], ["Si", 0.73, 0.7514, 0.4377], ["Si", 0.1162, 0.3781, 0.393], ["Si", 0.3653, 0.1464, 0.3984], ["Si", 0.1369, 0.8649, 0.3944], ["Si", 0.3783, 0.6228, 0.3917], ["Si", 0.6335, 0.3751, 0.3998], ["Si", 0.8661, 0.1252, 0.3922], ["Si", 0.6156, 0.8799, 0.3924], ["Si", 0.8698, 0.6322, 0.3968], ["Si", 0.9979, 0.2504, 0.3492], ["Si", 0.2552, 0.0077, 0.3521], ["Si", 0.9985, 0.75, 0.351], ["Si", 0.2498, 0.4965, 0.3496], ["Si", 0.5009, 0.257, 0.3527], ["Si", 0.7471, 0.9956, 0.3488], ["Si", 0.4981, 0.7514, 0.3486], ["Si", 0.7521, 0.5002, 0.3521], ["Si", 0.125, 0.125, 0.3064], ["Si", 0.375, 0.375, 0.3064], ["Si", 0.125, 0.625, 0.3064], ["Si", 0.375, 0.875, 0.3064], ["Si", 0.625, 0.125, 0.3064], ["Si", 0.875, 0.375, 0.3064], ["Si", 0.625, 0.625, 0.3064], ["Si", 0.875, 0.875, 0.3064], ["Si", 0.0, 0.0, 0.2626], ["Si", 0.25, 0.25, 0.2626], ["Si", 0.0, 0.5, 0.2626], ["Si", 0.25, 0.75, 0.2626], ["Si", 0.5, 0.0, 0.2626], ["Si", 0.75, 0.25, 0.2626], ["Si", 0.5, 0.5, 0.2626], ["Si", 0.75, 0.75, 0.2626], ["Si", 0.125, 0.375, 0.2188], ["Si", 0.375, 0.125, 0.2188], ["Si", 0.125, 0.875, 0.2188], ["Si", 0.375, 0.625, 0.2188], ["Si", 0.625, 0.375, 0.2188], ["Si", 0.875, 0.125, 0.2188], ["Si", 0.625, 0.875, 0.2188], ["Si", 0.875, 0.625, 0.2188], ["Si", 0.0, 0.25, 0.1751], ["Si", 0.25, 0.0, 0.1751], ["Si", 0.0, 0.75, 0.1751], ["Si", 0.25, 0.5, 0.1751], ["Si", 0.5, 0.25, 0.1751], ["Si", 0.75, 0.0, 0.1751], ["Si", 0.5, 0.75, 0.1751], ["Si", 0.75, 0.5, 0.1751], ["Si", 0.125, 0.125, 0.1313], ["Si", 0.375, 0.375, 0.1313], ["Si", 0.125, 0.625, 0.1313], ["Si", 0.375, 0.875, 0.1313], ["Si", 0.625, 0.125, 0.1313], ["Si", 0.875, 0.375, 0.1313], ["Si", 0.625, 0.625, 0.1313], ["Si", 0.875, 0.875, 0.1313], ["Si", 0.0026, 0.0004, 0.0871], ["Si", 0.2509, 0.2537, 0.0857], ["Si", 0.0025, 0.4938, 0.0881], ["Si", 0.2539, 0.752, 0.0867], ["Si", 0.5041, 0.9943, 0.0877], ["Si", 0.7543, 0.2437, 0.0867], ["Si", 0.4948, 0.5009, 0.0863], ["Si", 0.7518, 0.7458, 0.0891], ["Si", 0.1209, 0.3787, 0.039], ["Si", 0.3793, 0.1193, 0.0457], ["Si", 0.1371, 0.8839, 0.0433], ["Si", 0.3702, 0.629, 0.0389], ["Si", 0.6262, 0.3716, 0.0465], ["Si", 0.8765, 0.1165, 0.0399], ["Si", 0.6291, 0.8661, 0.0437], ["Si", 0.8749, 0.6161, 0.047], ["Si", 0.0126, 0.2325, 0.9962], ["Si", 0.2342, 0.0366, 0.9976], ["Si", 0.0063, 0.7463, 0.0106], ["Si", 0.206, 0.5437, 0.9967], ["Si", 0.5037, 0.2448, 0.0039], ["Si", 0.7935, 0.9408, 0.0023], ["Si", 0.5253, 0.7296, 0.9975], ["Si", 0.7266, 0.5159, 0.0039], ["Hf", 0.1137, 0.8898, 0.8607], ["O", 0.4162, 0.4721, 0.7444], ["O", 0.2543, 0.5046, 0.945], ["O", 0.8563, 0.306, 0.6607], ["O", 0.9973, 0.533, 0.6442], ["Hf", 0.1156, 0.6582, 0.6568], ["O", 0.9967, 0.9239, 0.9059], ["O", 0.4223, 0.4425, 0.8313], ["Al", 0.7915, 0.155, 0.6372], ["O", 0.1043, 0.7846, 0.7992], ["Al", 0.4406, 0.6658, 0.6138], ["O", 0.7497, 0.9152, 0.8659], ["Al", 0.226, 0.5981, 0.8974], ["O", 0.4182, 0.1085, 0.8336], ["O", 0.66, 0.5294, 0.7922], ["O", 0.1718, 0.0742, 0.8577], ["O", 0.4198, 0.1714, 0.7336], ["O", 0.9007, 0.8389, 0.9886], ["O", 0.871, 0.9998, 0.5344], ["O", 0.9023, 0.3981, 0.5688], ["Al", 0.8909, 0.7875, 0.6877], ["Hf", 0.3328, 0.0919, 0.7803], ["Al", 0.2925, 0.562, 0.7228], ["Al", 0.3671, 0.3773, 0.9359], ["O", 0.1504, 0.5448, 0.5499], ["O", 0.948, 0.4853, 0.8052], ["O", 0.96, 0.2807, 0.9508], ["O", 0.4394, 0.9683, 0.4741], ["O", 0.4044, 0.6192, 0.5609], ["O", 0.4887, 0.5252, 0.6424], ["O", 0.1182, 0.6994, 0.8751], ["O", 0.5804, 0.1871, 0.9631], ["O", 0.6017, 0.2725, 0.6693], ["O", 0.8277, 0.846, 0.7394], ["O", 0.1501, 0.0199, 0.5981], ["Hf", 0.9762, 0.9045, 0.585], ["O", 0.3063, 0.8896, 0.875], ["O", 0.1734, 0.4832, 0.86], ["Al", 0.3232, 0.4177, 0.7905], ["O", 0.2016, 0.3132, 0.4912], ["Hf", 0.3134, 0.9406, 0.6131], ["O", 0.5787, 0.9652, 0.703], ["O", 0.9939, 0.7901, 0.6357], ["O", 0.1558, 0.0378, 0.7739], ["O", 0.6658, 0.4998, 0.7004], ["O", 0.0178, 0.1979, 0.5426], ["Al", 0.6779, 0.6593, 0.8289], ["O", 0.7817, 0.3725, 0.8774], ["O", 0.0844, 0.8102, 0.5508], ["O", 0.8508, 0.22, 0.8145], ["O", 0.6293, 0.6405, 0.4541], ["Hf", 0.4436, 0.8369, 0.7102], ["O", 0.8019, 0.1216, 0.6999], ["O", 0.9727, 0.1774, 0.7515], ["O", 0.5612, 0.2997, 0.5837], ["O", 0.7303, 0.0345, 0.7714], ["O", 0.9494, 0.105, 0.625], ["Hf", 0.4699, 0.1234, 0.6747], ["O", 0.7406, 0.9643, 0.9526], ["O", 0.1215, 0.6215, 0.4467], ["O", 0.7327, 0.4587, 0.6203], ["O", 0.7463, 0.3206, 0.7505], ["Al", 0.7382, 0.8953, 0.5267], ["O", 0.6782, 0.4849, 0.5334], ["O", 0.3649, 0.8726, 0.5569], ["O", 0.0662, 0.9576, 0.6994], ["Hf", 0.3374, 0.079, 0.8908], ["O", 0.1149, 0.1226, 0.4491], ["Hf", 0.2345, 0.7021, 0.5452], ["Al", 0.4857, 0.9141, 0.523], ["Al", 0.644, 0.0816, 0.9281], ["O", 0.7916, 0.8379, 0.579], ["O", 0.1428, 0.2325, 0.6827], ["Al", 0.8452, 0.9708, 0.9054], ["O", 0.4724, 0.8103, 0.6433], ["O", 0.5182, 0.0067, 0.9027], ["O", 0.4615, 0.5098, 0.4822], ["Al", 0.7226, 0.3738, 0.569], ["Hf", 0.037, 0.1464, 0.8118], ["O", 0.344, 0.9105, 0.7599], ["Hf", 0.796, 0.3974, 0.8105], ["Hf", 0.0815, 0.6019, 0.8162], ["O", 0.123, 0.1335, 0.9875], ["O", 0.3902, 0.3295, 0.9866], ["O", 0.8245, 0.7138, 0.8193], ["O", 0.4358, 0.0774, 0.6065], ["Hf", 0.6749, 0.8455, 0.6276], ["O", 0.1018, 0.6508, 0.9823], ["O", 0.7637, 0.4583, 0.9577], ["O", 0.5269, 0.694, 0.7326], ["Al", 0.5697, 0.5436, 0.7438], ["Al", 0.4818, 0.5311, 0.8704], ["O", 0.7963, 0.2347, 0.4894], ["O", 0.7887, 0.8292, 0.4769], ["Hf", 0.0092, 0.1236, 0.6913], ["Al", 0.7246, 0.3498, 0.6947], ["Al", 0.6772, 0.4526, 0.9121], ["O", 0.2609, 0.7285, 0.617], ["O", 0.2255, 0.4956, 0.6767], ["Al", 0.7403, 0.9709, 0.7158], ["O", 0.2112, 0.5364, 0.7741], ["O", 0.0293, 0.2674, 0.8658], ["Al", 0.0809, 0.1677, 0.5932], ["Al", 0.1831, 0.3203, 0.8617], ["O", 0.3382, 0.984, 0.677], ["O", 0.2932, 0.2728, 0.9004], ["O", 0.6214, 0.1179, 0.4498], ["Hf", 0.8111, 0.8935, 0.8069], ["O", 0.5955, 0.7952, 0.5224], ["O", 0.9786, 0.4534, 0.4817], ["O", 0.608, 0.6773, 0.6011], ["O", 0.289, 0.7444, 0.4854], ["Al", 0.8926, 0.2632, 0.9002], ["O", 0.9677, 0.9781, 0.8228], ["O", 0.4955, 0.7801, 0.9496], ["O", 0.7531, 0.7052, 0.6644], ["O", 0.3769, 0.6454, 0.886], ["O", 0.7944, 0.1318, 0.9044], ["O", 0.3728, 0.286, 0.6506], ["O", 0.2961, 0.0168, 0.951], ["Al", 0.8633, 0.1596, 0.5331], ["Al", 0.22, 0.3422, 0.6523], ["O", 0.5103, 0.4263, 0.9145], ["Hf", 0.1578, 0.8611, 0.7424], ["O", 0.6561, 0.0601, 0.6287], ["Al", 0.658, 0.5798, 0.647], ["Al", 0.8082, 0.1725, 0.7596], ["O", 0.2732, 0.722, 0.7097], ["Al", 0.5864, 0.1317, 0.5819], ["O", 0.6254, 0.6198, 0.9897], ["O", 0.5587, 0.7647, 0.835], ["Hf", 0.0702, 0.3907, 0.5325], ["Hf", 0.5604, 0.6102, 0.5249], ["Al", 0.8964, 0.4303, 0.6238], ["O", 0.0348, 0.7208, 0.7121], ["O", 0.8099, 0.919, 0.6645], ["O", 0.6409, 0.5742, 0.8761], ["O", 0.6077, 0.0136, 0.5424], ["O", 0.2282, 0.2833, 0.8058], ["O", 0.7626, 0.2056, 0.5776], ["Al", 0.504, 0.3642, 0.6325], ["O", 0.1456, 0.3136, 0.6017], ["Hf", 0.4745, 0.8235, 0.8878]]}, "definitions": "The barrier for holes is the channel's valence edge less the insulator's, and that for electrons is the insulator's conduction edge less the channel's. By our own rule, the glass's valence edge passes over one filled level for every 20 anions, which in oxides usually puts it 0.2 to 0.7 eV under the highest, and with nitrogen can put it further. Its conduction edge passes over up to as many empty levels that are spread over fewer than ten atoms.", "run_times": ["r²SCAN and HSE06 on the channel's crystal in our DFT code (8 atoms): 26 s on 16 vCPUs (Intel Xeon).", "melt, quench and vibrations of the glass with PET-MAD, 6 runs (108 atoms): 1,012 to 2,528 s each on 4 vCPUs (AMD EPYC, Intel Xeon).", "r²SCAN relaxation of the glass in our DFT code, 6 runs (108 atoms): 90 to 277 s each on 16 vCPUs (AMD EPYC, Intel Xeon).", "levels of the glass in our DFT code, once with HSE06 and twice with dielectric-dependent PBE0, 6 runs (108 atoms): 257 to 540 s each on 16 vCPUs (AMD EPYC, Intel Xeon).", "melt and quench of the insulator on the channel with PET-MAD, 10 runs (231 atoms): 638 to 1,992 s each on 16 vCPUs (AMD EPYC, Intel Xeon).", "r²SCAN relaxation of the stack in our DFT code, 10 runs (231 atoms): 104 to 374 s each on 16 vCPUs (AMD EPYC, Intel Xeon)."]}